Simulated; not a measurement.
{"formula": "AgCu2TeO6", "space_group": "C2/c", "property": "magnetic ground state among collinear orders", "method": {"name": "r²SCAN+U (U = 3 eV on Cu)", "program": "dft", "known_error": "It can choose the wrong order, or give one to a crystal that really has none, and on three antiferromagnets of divalent Cu in our tests, r²SCAN with a U made the strongest coupling 1.3 to 1.9 times the measured one. Its competing phases and elements may have used any of our builds. Put on one zero, their energies agreed within 0.13 meV per atom in nine of ten, but about one magnetic run in fifty ended in another state."}, "notes": ["The moments are spins alone, and a site's is that within a sphere whose radius is about 0.4 of its atom's shortest bond.", "A label such as O2 counts that element's sites, in the structure's order.", "The values with spin–orbit coupling rest on a further run, with no atom moved and the spins started along c. All the others leave it out.", "Where Cu is beyond divalent, the gap and the moments can be false: r²SCAN with a U gave both to LaCuO₃, whose films are paramagnetic metals (Wang et al., arXiv:2504.07369, 2025)."], "caution": "Some of these results are doubtful; see the notes after them.", "values": {"magnetic_order": "antiferromagnetic", "kind_of_order_is_decided_in_this_method": true, "net_moment_μB_per_formula_unit": 0.0, "site_moments_μB": {"Ag": [0.39, -0.39], "Cu": [0.69, -0.69], "O2": [0.19, -0.19]}, "with_spin_orbit": {"sizes_of_spin_moments_μB": {"Ag": 0.39, "Cu": 0.69, "O": {"from": 0.02, "to": 0.19}}}, "without_it_on_the_same_k_points": {"sizes_of_spin_moments_μB": {"Ag": 0.39, "Cu": 0.69, "O": {"from": 0.02, "to": 0.19}}}, "list_of_orders": [{"order": "the ground state's order (spins opposed in none of the Ag–Cu pairs at 3.39 Å, all of the Cu–Cu pairs at 3.48 Å, all of the Ag–Cu pairs at 3.63 Å and all of the Cu–Cu pairs at 3.80 Å)", "energy_meV_per_magnetic_atom": -10.8}, {"order": "spins opposed in none of the Ag–Cu pairs at 3.39 Å, none of the Cu–Cu pairs at 3.48 Å, all of the Ag–Cu pairs at 3.63 Å and none of the Cu–Cu pairs at 3.80 Å", "energy_meV_per_magnetic_atom": -9.9}, {"order": "spins opposed in none of the Ag–Cu pairs at 3.39 Å, all of the Cu–Cu pairs at 3.48 Å, none of the Ag–Cu pairs at 3.63 Å and all of the Cu–Cu pairs at 3.80 Å", "energy_meV_per_magnetic_atom": -5.0}, {"order": "spins opposed in all of the Ag–Cu pairs at 3.39 Å, all of the Cu–Cu pairs at 3.48 Å, all of the Ag–Cu pairs at 3.63 Å and all of the Cu–Cu pairs at 3.80 Å", "energy_meV_per_magnetic_atom": -1.6}, {"order": "parallel spins", "energy_meV_per_magnetic_atom": 0}, {"order": "Ag opposed to Cu (spins opposed in all of the Ag–Cu pairs at 3.39 Å, none of the Cu–Cu pairs at 3.48 Å, all of the Ag–Cu pairs at 3.63 Å and none of the Cu–Cu pairs at 3.80 Å)", "energy_meV_per_magnetic_atom": 5.0}]}, "structure": {"cell": {"a": 10.521, "b": 8.244, "c": 6.708, "beta": 111.12}, "sites": [["Ag", "4e", 0, 0.1219, 0.25], ["Cu", "8f", 0.1891, 0.4489, 0.1174], ["Te", "4e", 0, 0.7355, 0.25], ["O", "8f", 0.0353, 0.3059, 0.0492], ["O", "8f", 0.1164, 0.0859, 0.7303], ["O", "8f", 0.1594, 0.4081, 0.8224]], "relaxed_in": "r²SCAN+U (U = 3 eV on Cu)", "starting_structure": "a calculated one from the Alexandria database"}, "ground_state": {"method": "r²SCAN+U", "program": "dft", "energy_above_hull_meV_per_atom": 102}, "notes_on_the_results": {"notes": ["By their coarse meshes of k-points, the list's energies can be several meV off.", "Spins are parallel out to 3.38 Å, and opposed in all of the Cu–Cu pairs at 3.46 Å and in all of the Ag–Cu pairs at 3.65 Å. The spins form (1 0 −1) layers 0.9 to 1.1 Å apart, three up and three down.", "This is the lowest state found from 19 collinear starts. The list's distances and energies, per Ag or Cu atom, are from rougher runs with fewer k-points, on the structure relaxed from parallel spins. With the two compared states relaxed and with the full k-points, this state lies 12.4 meV per Ag or Cu atom below parallel spins. The list leaves out further states, from −3.0 up.", "The electrons with a U may settle in several states, and this is the lowest that a search found in this cell.", "The crystal has moments on Ag, which has no U, and in our tests on such compounds the gap in r²SCAN+U was typically a third of HSE06's."]}}